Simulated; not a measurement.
{"formula": "YTaS4", "space_group": "C2/c", "property": "refractive index and optical absorption", "method": {"name": "r²SCAN+rVV10 by independent particles, moved to HSE06's gap, without excitons, local fields, phonons or spin–orbit coupling", "program": "dft", "known_error": "In our tests on 54 crystals with direct gaps over 1.2 eV, it missed the refractive index measured below the gap by 3% on average, while Abbe numbers were about a quarter too high, and absorption near the edge was often only half the measured."}, "notes": ["Local fields would lower the index and the absorption most for light polarised perpendicular to its layers. In our tests on four layered semiconductors, that index less the one within the layers was 0.2 to 0.6 too high, so a large birefringence may be half the real one, and a small one many times too small or of the wrong sign.", "The onsets share the error of HSE06's gap. In our tests on 150 semiconductors to which it gave 1 to 4 eV, HSE06 missed the measured gap by 0.3 eV on average, and was up to about 1 eV too narrow in ionic ones.", "The remaining notes are on the crystal's structure and ground state.", "The gap in r²SCAN+rVV10 is typically 20 to 30% too narrow, by our tests."], "caution": "The crystal's structure or ground state is in some doubt; see the notes after the results.", "structure": {"cell": {"a": 7.605, "b": 14.973, "c": 6.235, "beta": 126.19}, "sites": [["Y", "4e", 0, 0.0881, 0.25], ["Ta", "4e", 0, 0.588, 0.25], ["S", "8f", 0.2315, 0.4546, 0.226], ["S", "8f", 0.211, 0.3093, 0.7364]], "relaxed_in": "r²SCAN+rVV10", "starting_structure": "a calculated one from the Alexandria database"}, "values": {"refractive_index_at_long_wavelengths": 2.7, "electronic_permittivity": 7.29, "refractive_index_at_589_nm": 3.02, "refractive_index_at_589_nm_by_polarisation": {"along b": 2.9, "perpendicular to the ab plane": 2.92, "along a": 3.23}, "birefringence_at_long_wavelengths": 0.253, "birefringence_at_589_nm": 0.328, "abbe_number": null, "onset_of_direct_absorption_at_1_per_μm_eV": 2.52, "onset_above_band_gap_eV": 0.18, "onset_of_direct_absorption_at_10_per_μm_eV": 2.87, "direct_absorption_at_589_nm_per_μm": 0, "efficiency_of_an_ideal_solar_cell_0.5_μm_thick_by_direct_absorption_percent": 12.0}, "ground_state": {"method": "r²SCAN+rVV10", "program": "dft", "energy_above_hull_meV_per_atom": 92, "magnetic_order": "none"}, "notes_on_the_results": {"notes": ["Every transition is moved up by 0.54 eV, which makes the least direct gap 2.35 eV, as in HSE06. That is also its band gap, to within 0.02 eV.", "The transition across r²SCAN+rVV10's least direct gap, at Γ, is forbidden or nearly so: its Kane energy 2|p|²/m is under 0.01 eV. The first transition at that point whose mean Kane energy is 1 eV or more lies 0.20 eV higher.", "Some polarisation reaches 1 per μm at 2.44 eV, and at 2.64 eV all of them do, a spread of 0.20 eV. The first polarisation lies at 53° from c and the last at 6° from a, 79° apart.", "Up to 9 eV, the mean ε₂, smoothed by 0.1 eV, has peaks of 12 at 3.6 eV and 7.1 at 7.3 eV.", "The mean index rises by 0.4455 from 656 to 486 nm, for an Abbe number of 4.5, which doesn't count, since the crystal absorbs at or near those wavelengths.", "Sunlight (AM1.5G) offers 8.3 mA/cm² above the band gap of 2.34 eV, of which a film 500 nm thick on a mirror, with no reflection at its front, absorbs 6.4. With only the radiative loss of a perfect absorber with that gap, a film's efficiency would be 12.0%.", "The remaining notes are on the crystal's structure and ground state.", "The crystal's relaxation moved far from the starting structure."]}, "run_times": {"this_property": ["HSE06 single point with band energies (12 atoms, 45 k-points, bands at 9 k-points): 27 s on 16 vCPUs (AMD EPYC).", "r²SCAN+rVV10 single point with independent-particle optics, 2 runs (12 atoms, 63 k-points): 29 s (1 k-point for the optics, 41 empty bands) and 5.0 min (74 empty bands, k·p interpolation between the k-points) on 4 vCPUs (AMD EPYC).", "Together these used 29 vCPU-minutes."]}}